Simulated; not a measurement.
{"formula": "Sr3CuIrO6", "space_group": "C2/c", "property": "electric field gradients and quadrupole couplings", "method": {"name": "r²SCAN", "program": "dft", "known_error": "These runs use the DFT code's usual PAW data, as the ground state did."}, "notes": ["The gradients are for atoms at rest. Vzz is the tensor's principal value of largest size. A coupling is the size of eQVzz/h, for the isotope's tabulated quadrupole moment Q (Stone, IAEA, INDC(NDS)-0833, 2021). A site's number counts its element's sites in the structure's order.", "Spin–orbit coupling is left out, which can move the gradients at and beside Ir. In our tests it moved some heavy elements' by next to nothing, and Bi's in Bi₂Se₃ by over half.", "The gradients are those of the magnetic state, whose order, uneven filling of the orbitals or slight distortion can give a site a gradient or an asymmetry that the structure's symmetry forbids. Where it makes a site's atoms differ, the largest is given. An NQR line leaves out the hyperfine field of that order, which would split it.", "The gradient at Ir depends on how its open d shell is filled, which spin–orbit coupling, left out here, can change. In our tests on four salts of Fe with nearly degenerate d orbitals, the splittings were mostly 1.6 to 3 times too large.", "The remaining notes are on the crystal's structure and ground state.", "The magnetic orders were compared without spin–orbit coupling, which is strong on Ir, and can change which is lowest.", "r²SCAN can choose the wrong magnetic order, or give one to a crystal that really has none."], "caution": "Some of these results are doubtful; see the notes after them.", "values": {"sites": {"Sr1": {"Vzz_1e21_V_per_m2": -5.61, "asymmetry": 0.68, "isotope": "87Sr", "quadrupole_coupling_size_MHz": 41.3, "highest_NQR_line_MHz": 6.62}, "Sr2": {"Vzz_1e21_V_per_m2": 5.55, "asymmetry": 0.07, "isotope": "87Sr", "quadrupole_coupling_size_MHz": 41.0, "highest_NQR_line_MHz": 6.82}, "Cu": {"Vzz_1e21_V_per_m2": -4.74, "asymmetry": 0.38, "isotope": "63Cu", "quadrupole_coupling_size_MHz": 25.2, "highest_NQR_line_MHz": 12.9}, "Ir": {"Vzz_1e21_V_per_m2": -28.9, "asymmetry": 0.55, "Vzz_axis": "at 89° to its shortest bond (to O)", "isotope": "191Ir", "quadrupole_coupling_size_MHz": 570, "highest_NQR_line_MHz": 299}, "O1": {"Vzz_1e21_V_per_m2": -6.14, "asymmetry": 0.95, "isotope": "17O", "quadrupole_coupling_size_MHz": 3.8, "highest_NQR_line_MHz": 1.01}, "O2": {"Vzz_1e21_V_per_m2": 8.07, "asymmetry": 0.58, "isotope": "17O", "quadrupole_coupling_size_MHz": 5.0, "highest_NQR_line_MHz": 1.42}, "O3": {"Vzz_1e21_V_per_m2": -7.13, "asymmetry": 0.78, "isotope": "17O", "quadrupole_coupling_size_MHz": 4.41, "highest_NQR_line_MHz": 1.21}}}, "structure": {"cell": {"a": 9.299, "b": 9.75, "c": 6.697, "beta": 91.29}, "sites": [["Sr", "4e", 0, 0.1033, 0.25], ["Sr", "8f", 0.1858, 0.4239, 0.3762], ["Cu", "4e", 0, 0.6875, 0.25], ["Ir", "4c", 0.25, 0.25, 0], ["O", "8f", 0.057, 0.3412, 0.0353], ["O", "8f", 0.1463, 0.0757, 0.9298], ["O", "8f", 0.2109, 0.3178, 0.7159]], "relaxed_in": "r²SCAN", "starting_structure": "a measured one from the Crystallography Open Database"}, "ground_state": {"method": "r²SCAN", "program": "dft", "energy_above_hull_meV_per_atom": 0, "magnetic_order": "antiferromagnetic"}, "notes_on_the_results": {"notes": ["By Löwdin's projections in the DFT code, Ir's d orbitals hold 7.04 electrons, and dxy + dx²−y² − (dxz + dyz)/2 − dz² is −0.60, with z along the axis of Vzz. These counts move charge from anions to cations, so they compare only between sites with like neighbours, and to about 0.03 electron. A positive imbalance makes Vzz more positive, but uneven p orbitals, which aren't counted, often outweigh it.", "The gradient at Ir is less sure than the known error says.", "Where the asymmetry is near 1, Vzz's sign and axis say little.", "The remaining notes are on the crystal's structure and ground state.", "Without a U, the gap in r²SCAN of a compound with moments on an open d shell can be several times too narrow.", "We don't give the band gap with spin–orbit coupling, which is in doubt."]}, "run_times": {"this_property": ["r²SCAN single point with electric field gradients (22 atoms, 288 k-points, spin-polarised): 2.5 min on 16 vCPUs (Intel Xeon).", "r²SCAN single point (22 atoms, 288 k-points, spin-polarised): 3.8 min on 16 vCPUs (AMD EPYC).", "Together these used 1.7 vCPU-hours."]}}